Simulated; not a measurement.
{"formula": "BaLaGa3O7", "space_group": "Cmm2", "property": "band gap", "method": {"name": "HSE06, without phonons or spin–orbit coupling, but for the values that name the coupling", "program": "dft"}, "notes": ["Coordinates of k are in the reciprocal axes of the conventional cell."], "structure": {"cell": {"a": 11.473, "b": 11.628, "c": 5.42}, "sites": [["Ba", "4e", 0, 0.1625, 0], ["La", "4d", 0.3384, 0, 0.0168], ["Ga", "4c", 0.25, 0.25, 0.498], ["Ga", "4d", 0.1488, 0, 0.4743], ["Ga", "4e", 0, 0.3609, 0.5368], ["O", "2a", 0, 0, 0.3565], ["O", "2b", 0, 0.5, 0.7061], ["O", "4d", 0.1596, 0, 0.8051], ["O", "4e", 0, 0.3748, 0.2037], ["O", "8f", 0.1274, 0.2955, 0.6927], ["O", "8f", 0.2166, 0.123, 0.3021]], "relaxed_in": "r²SCAN", "starting_structure": "a calculated one from the Alexandria database"}, "values": {"band_gap_eV": 5.12, "gap_type": "direct", "valence_top_at": "Γ", "conduction_bottom_at": "Γ", "least_direct_gap_eV": 5.12, "band_gap_with_spin_orbit_eV": 5.11}, "ground_state": {"method": "r²SCAN", "program": "dft", "energy_above_hull_meV_per_atom": 0, "band_gap_eV": 4.05, "magnetic_order": "none"}, "notes_on_the_results": {"notes": ["The valence bands are as high at the zone-boundary point k = (0.5, 0.5, 0), to within 0.01 eV.", "The gap with spin–orbit coupling is HSE06's, less the 0.01 eV that the coupling takes from the gap in r²SCAN on this structure."], "on_the_method": {"known_error": "In our tests on crystals other than halides to which it gave 4 to 6 eV, HSE06 missed 14 measured band gaps by 0.4 eV on average, nearly always too narrow, and 28 edges of absorption by as much, either way."}}, "run_times": {"this_property": ["HSE06 single point with band energies (24 atoms, 16 k-points, bands at 1 k-point): 38 s on 16 vCPUs (AMD EPYC).", "r²SCAN+SOC single point with band energies (24 atoms, 24 k-points, with a search for the band edges over many further k-points): 70 s on 16 vCPUs (AMD EPYC).", "Together these used 29 vCPU-minutes.", "Of these, the runs added for a study of the band edges with spin–orbit coupling (methods run: r²SCAN+SOC) used 19 vCPU-minutes.", "A calculation may also rest on runs that weren't added for it."]}}